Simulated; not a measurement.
{"formula": "Ba3HfF10", "space_group": "Cmcm", "property": "point defect", "of": {"defect": "Al on Hf's site"}, "method": {"name": "HSE06 supercell at one k-point, with the atoms held where r²SCAN left them after a search in PBEsol, and corrected for its size", "program": "VASP 6.6.1, with our DFT code for the band gap and the permittivities, and pydefect 0.10.1 for the correction", "known_error": "Only two deep acceptors' levels were checked, which were 0.06 and 0.13 eV deeper than measured; it binds localised holes less deeply than our study in r²SCAN, by up to 2 eV in the widest gaps."}, "notes": ["Charges from +1 to −1 were calculated, in a supercell of 56 atoms whose images lie 10.6 Å apart. There, at one mean-value k-point, away from Γ, VASP relaxed twelve defect structures with PBEsol, and then, with r²SCAN, the best at each charge that the defect held. A relaxation stops, often at its first step in the second functional, once it is predicted to gain under 4 meV more in the first or 8 meV in the second, and that gain is counted. One that runs out of steps may have up to 50 meV left. The size correction (after Kumagai and Oba) uses a static permittivity of 8.1 to 13.9 by axis.", "Only the nearest neighbours are listed, so longer bonds may be left out.", "The remaining notes are on the crystal's structure and ground state.", "The gap of a halide in r²SCAN is typically 25 to 35% too narrow, by our tests."], "caution": "Some of these results are doubtful; see the notes after them.", "values": {"host_band_gap_eV": 8.95, "stable_charges": [0, -1], "further_charges_may_be_stable": true, "transition_levels": [{"charges": "0/-1", "above_valence_band_eV": 2.12, "below_conduction_band_eV": 6.83}]}, "structure": {"cell": {"a": 10.964, "b": 13.302, "c": 6.084}, "sites": [["Ba", "4c", 0, 0.1117, 0.25], ["Ba", "8g", 0.2133, 0.3884, 0.25], ["Hf", "4c", 0, 0.68, 0.25], ["F", "8e", 0.1387, 0, 0], ["F", "8f", 0, 0.3976, 0.0394], ["F", "8g", 0.1621, 0.5961, 0.25], ["F", "16h", 0.1165, 0.2315, 0.5412]], "relaxed_in": "r²SCAN", "starting_structure": "a guess, made by putting other elements into another crystal's structure, and relaxing or resizing it with learned potentials"}, "ground_state": {"method": "r²SCAN", "program": "our DFT code", "energy_above_hull_meV_per_atom": 4, "magnetic_order": "none"}, "notes_on_the_results": {"notes": ["VASP then ran HSE06 on two of the defect's structures and on the perfect cell, with the atoms held. Those are the states that were stable in r²SCAN or might become so, and the hybrid hasn't tested any other charge. The valence-band top is the perfect cell's highest level, moved by r²SCAN's step from its k-point to the true top, and the gap of 9.0 eV is HSE06's by our DFT code. These values leave out spin–orbit coupling, which hardly changes the ground state's gap.", "As the Fermi level rises through the gap, the defect's charge goes from 0 to −1. (0/−1) lies 2.12 eV above the valence-band top and 6.83 eV below the conduction-band bottom. No positive state was found to be stable in the gap (but no starting structure put a second hole into the first one's distortion).", "Counting from the valence-band top, the study from r²SCAN's energies, in the same gap, has (0/−1) at 3.43 eV. That study's energy at a charge of 0 isn't plain r²SCAN's, whose self-interaction tends to spread a carrier. The trapped hole's energy is taken from its orbital, as calculated in the same structure without that carrier.", "At a charge of −1, it has 6 F at 1.78 to 1.88 Å, where Hf had 8 F at 2.04 to 2.15 Å (of which 2 F are now 3.35 to 3.52 Å away), and lies 0.6 Å off the site, and one F atom has moved 1.0 Å away from the defect's site. At a charge of 0, with one unpaired electron and 93% of the atoms' spin on two F, it has 6 F at 1.80 to 1.85 Å, where Hf had 8 F at 2.04 to 2.15 Å (of which 2 F are now 3.05 to 3.47 Å away), and lies 0.5 Å off the site, and 2 F atoms have moved 1.0 to 1.1 Å off their sites.", "With self-interaction taken out, the study in r²SCAN traps a hole 3.43 eV from the valence-band top, at a charge of 0. Methods can differ by half an eV or more on such a carrier, even on one structure.", "At a charge of +1 at least one starting structure didn't settle, or rearranged the whole cell, and is left out.", "HSE06 often makes so wide a gap too narrow, by a few tenths of an eV or, in the widest, by over 2 eV, so levels may lie further from one edge or both than is given, and one just inside the true gap may be missed."]}, "run_times": {"this_property": ["Our DFT code, r²SCAN single point (28 atoms, 24 k-points): 13 s on 4 vCPUs (AMD EPYC).", "Our DFT code, HSE06 single point with band energies (28 atoms, 3×3×3 k-mesh, bands at 1 k-point): 2.8 min on 16 vCPUs (AMD EPYC).", "Our DFT code, r²SCAN single point with band energies (28 atoms, 54 k-points, bands at 4 k-points): 26 s on 4 vCPUs (AMD EPYC).", "Our DFT code, r²SCAN DFPT Γ-point phonons, permittivity and Born charges with their ground state (28 atoms, 24 k-points, further k-points of its own for the field's response): 64 s on 16 vCPUs (AMD EPYC).", "pydefect, finite-size charge corrections, 24 runs: 2 to 3 s each on 4 vCPUs (AMD EPYC), summing to 57 s.", "Its runs, timed or not, include those on the perfect crystal, and the semilocal search for the defect's structures."]}}